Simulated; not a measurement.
{"formula": "Y2MnO2Se2", "space_group": "Cmc2_1", "property": "relaxed structure and formation energy", "method": {"name": "r²SCAN", "program": "dft", "known_error": "On compounds other than oxides and halides in our tests, it missed measured formation enthalpies by 0.06 eV per atom and volumes by 1.6% on average. Its competing phases and elements may have used any of our builds. Put on one zero, their energies agreed within 0.13 meV per atom in nine of ten, but about one magnetic run in fifty ended in another state."}, "notes": ["A learned potential took the relaxation's first steps, and DFT finished it. No distortion of lower symmetry was looked for, except any that an order of spins or orbitals brings, so the crystal may be unstable against one.", "The hull is built from a list of measured and predicted phases of these elements, in the same method. Most of those were relaxed by a learned potential and then loosely by DFT, which in a few left the potential's cell as it was.", "In our tests the cohesive energies of 22 transition metals missed by 0.4 eV per atom on average, and a compound carries its elements' errors in proportion.", "A label such as Y1 counts that element's sites, in the structure's order.", "r²SCAN can choose the wrong magnetic order, or give one to a crystal that really has none."], "caution": "Some of these results are doubtful; see the notes after them.", "structure": {"cell": {"a": 3.815, "b": 15.954, "c": 16.955}, "sites": [["Y", "4a", 0, 0.0788, 0], ["Y", "4a", 0, 0.0792, 0.3333], ["Y", "4a", 0, 0.2321, 0.5031], ["Y", "4a", 0, 0.2357, 0.8299], ["Mn", "4a", 0, 0.3632, 0.6657], ["Mn", "4a", 0, 0.4145, 0.1919], ["O", "4a", 0, 0.2109, 0.96], ["O", "4a", 0, 0.2105, 0.372], ["O", "4a", 0, 0.3691, 0.7832], ["O", "4a", 0, 0.3685, 0.548], ["Se", "4a", 0, 0.012, 0.1644], ["Se", "4a", 0, 0.2632, 0.1635], ["Se", "4a", 0, 0.4189, 0.3435], ["Se", "4a", 0, 0.4237, 0.9811]], "relaxed_in": "r²SCAN", "before_relaxation": {"source": "a guess, made by putting other elements into another crystal's structure, and relaxing or resizing it with learned potentials", "space_group": "Cmc2_1", "cell": {"a": 3.82, "b": 15.984, "c": 17.011}, "sites": [["Y", "4a", 0, 0.0785, 0], ["Y", "4a", 0, 0.0802, 0.3327], ["Y", "4a", 0, 0.2325, 0.5025], ["Y", "4a", 0, 0.235, 0.8304], ["Mn", "4a", 0, 0.3589, 0.6652], ["Mn", "4a", 0, 0.4159, 0.1918], ["O", "4a", 0, 0.2104, 0.9595], ["O", "4a", 0, 0.2113, 0.3719], ["O", "4a", 0, 0.3676, 0.783], ["O", "4a", 0, 0.3686, 0.5469], ["Se", "4a", 0, 0.0133, 0.164], ["Se", "4a", 0, 0.2639, 0.1612], ["Se", "4a", 0, 0.419, 0.3424], ["Se", "4a", 0, 0.4232, 0.98]]}}, "values": {"formation_energy_eV_per_atom": -2.654, "energy_above_hull_meV_per_atom": 58, "cohesive_energy_eV_per_atom": 5.83, "band_gap_eV": 1.63, "gap_is_direct": false, "least_direct_gap_eV": 1.84, "density_g_per_cm3": 5.44, "volume_Å3_per_atom": 18.43, "magnetic_order": "antiferromagnetic", "kind_of_order_is_decided_in_this_method": true, "net_moment_μB_per_formula_unit": 0.0, "dimensions_of_bonding": 3, "is_polar": true, "nearest_neighbours_Å": {"Mn–O": 1.99, "Y–O": 2.2, "Mn–Se": 2.46, "Y–Se": 2.98}, "neighbours": {"Y1 and Y2": "3 O at 2.20 to 2.25 Å and 5 Se at 2.98 to 3.27 Å [YO₃Se₅ square antiprism]", "Y3 and Y4": "4 O at 2.21 to 2.31 Å and 4 Se at 3.13 to 3.41 Å [more Se from 3.95 Å]", "Mn1": "2 O at 1.99 and 2.00 Å (175° apart) and 4 Se (2 at 2.76 and 2 at 2.78 Å) [MnO₂Se₄ octahedron]", "Mn2": "4 Se (1 at 2.46, 2 at 2.51 and 1 at 2.57 Å) [MnSe₄, with angles of 99, 100, 103 and 125°]", "O1 and O2": "4 Y at 2.20 to 2.25 Å", "O3 and O4": "1 Mn at 1.99 to 2.00 Å and 3 Y at 2.24 to 2.31 Å", "Se1": "4 Mn (2 at 2.51 and 2 at 2.76 Å) and 2 Y at 2.98 and 3.06 Å", "Se2": "3 Mn (1 at 2.46 and 2 at 2.78 Å) and 4 Y (2 at 3.32 and 2 at 3.41 Å)", "Se3": "1 Mn at 2.57 Å and 6 Y (2 at 3.13, 2 at 3.19 and 2 at 3.27 Å)", "Se4": "6 Y (2 at 3.14, 2 at 3.15 and 2 at 3.16 Å)"}, "shortest_distances_of_other_pairs_Å": {"Y–Mn": 3.45, "Y–Y": 3.52, "Mn–Mn": 3.58}, "lowest_mixture_of_other_formulas": [{"formula": "Y2O2Se", "space_group": "P-3m1", "share_of_atoms": 0.714, "formation_energy_eV_per_atom": -3.421, "structure_is_from": "the Materials Project"}, {"formula": "MnSe", "space_group": "F-43m", "share_of_atoms": 0.286, "formation_energy_eV_per_atom": -0.94, "structure_is_from": "the Materials Project"}], "energy_above_that_mixture_meV_per_atom": 58}, "notes_on_the_results": {"notes": ["Through its 3 to 4 O and 4 to 5 Se, each Y shares faces with 3 to 4 Y and 0 to 1 Mn, edges with 5 to 6 Y and 0 to 4 Mn, and corners with 5 to 6 Y and 0 to 4 Mn. Through its 2 O and 4 Se, Mn1 shares faces with 2 Y, edges with 4 Y and 3 Mn, and corners with 4 Y and 4 Mn (Mn–Se–Mn 135 to 167°). Through its 4 Se, Mn2 shares edges with 4 Y and 1 Mn, and corners with 6 Y and 6 Mn (Mn–Se–Mn 99 to 167°).", "The formation energy is relative to hcp Y (ferromagnetic in r²SCAN, unlike the real metal; the moments lower that metal by about 40 meV per Y atom), antiferromagnetic δ-Mn (lower in r²SCAN than its usual form), O₂ molecules and trigonal Se.", "Another structure of this formula, one built by analogy with a form of Ce₂MnO₂Se₂, in space group P-4m2, lies 40 meV per atom below the crystal. That structure has a formation energy of −2.695 eV per atom and 19.0 Å³ per atom, and is listed with 7 atoms in its primitive cell. On its own mesh of k-points, that structure's gap is 2.4 eV in r²SCAN (a full calculation may find another magnetic order, and a gap that differs by about 1 eV).", "The MnSe in the mixture lies 40 meV per atom below its usual form, which is in space group Fm-3m (COD 1541251).", "The relaxed crystal is itself among the listed phases, one built by analogy.", "The band gap is indirect, from a point near k = (0.11, 1, 0) to Γ. The least direct gap lies at Γ. Here k is in the reciprocal axes of the conventional cell.", "Without a U, the gap in r²SCAN of a compound with moments on an open d shell can be several times too narrow."]}, "run_times": {"relaxation_and_ground_state": ["The learned potential PET-OMat, first guess at the structure, which DFT may not use (28 atoms): 11 s on 4 vCPUs (AMD EPYC).", "r²SCAN single point (28 atoms, 20 k-points, spin-polarised): 89 s on 4 vCPUs (Intel Xeon).", "r²SCAN single point, 18 runs (spin-polarised): from 18 s (28 atoms, 40 k-points, light settings) to 81 s (28 atoms, 80 k-points) on 16 vCPUs, summing to 14 min.", "r²SCAN relaxation, 3 runs (28 atoms, spin-polarised, 6 steps): from 30 s (20 k-points) to 74 s (40 k-points) on 16 vCPUs (Intel Xeon), summing to 2.3 min.", "r²SCAN single point with band energies, 3 runs (28 atoms, 80 k-points, spin-polarised): from 1.8 min (bands at 58 k-points) to 3.1 min (bands at 63 k-points) on 16 vCPUs (Intel Xeon), summing to 7.8 min.", "Together these used 6.5 vCPU-hours."]}}